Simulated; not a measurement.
{"formula": "MgRu2Zn", "space_group": "P4mm", "property": "Mössbauer parameters", "of": {"nucleus": "99Ru"}, "method": {"name": "r²SCAN", "program": "dft", "known_error": "In our tests its isomer shifts missed 11 measured ones by 0.06 mm/s on average, of a range of 1.9."}, "notes": ["The parameters are for atoms at rest. Velocities are for the γ ray of 89.4 keV. The coupling is eQVzz, for the excited level's tabulated quadrupole moment Q of +231 mb (Stone, IAEA, INDC(NDS)-0833, 2021). A site's number counts its element's sites in the structure's order.", "The isomer shift is against Ru metal, from the density at the nucleus by a straight line that is fitted to the measured shifts of 11 sites. Four of those are complex ions, which we calculated in salts of our own choice. We haven't compared this nucleus's calculated couplings with measured ones."], "structure": {"cell": {"a": 2.93, "c": 6.751}, "sites": [["Mg", "1a", 0, 0, 0], ["Ru", "1a", 0, 0, 0.4898], ["Ru", "1b", 0.5, 0.5, 0.2609], ["Zn", "1b", 0.5, 0.5, 0.7237]], "relaxed_in": "r²SCAN", "starting_structure": "a calculated one from the Alexandria database"}, "values": {"sites": {"Ru1": {"isomer_shift_mm_per_s": -0.21, "quadrupole_coupling_mm_per_s": -0.38, "Vzz_1e21_V_per_m2": -4.89, "asymmetry": 0, "Vzz_axis": "along c"}, "Ru2": {"isomer_shift_mm_per_s": -0.12, "quadrupole_coupling_mm_per_s": -0.09, "Vzz_1e21_V_per_m2": -1.11, "asymmetry": 0, "Vzz_axis": "along c"}}, "mean_isomer_shift_mm_per_s": -0.17}, "ground_state": {"method": "r²SCAN", "program": "dft", "energy_above_hull_meV_per_atom": 89, "magnetic_order": "none"}, "notes_on_the_results": {"notes": ["By Löwdin's projections, Ru1's d orbitals hold 7.50 electrons, and dxy + dx²−y² − (dxz + dyz)/2 − dz² is −0.22, with z along the axis of Vzz; Ru2's d orbitals hold 7.50 electrons, and dxy + dx²−y² − (dxz + dyz)/2 − dz² is −0.23, with z along the axis of Vzz. These counts move charge from anions to cations, so they compare only between sites with like neighbours, and to about 0.03 electron. A positive imbalance makes Vzz more positive, but uneven p orbitals, which aren't counted, often outweigh it."]}, "run_times": {"this_property": ["r²SCAN single point with electric field gradients (4 atoms, 17,248 k-points): 61 s on 16 vCPUs (Intel Xeon).", "r²SCAN single point with electric field gradients (4 atoms, 7,056 k-points): 79 s on 4 vCPUs (Intel Xeon).", "r²SCAN single point (4 atoms, 3,584 k-points): 52 s on 4 vCPUs (Intel Xeon).", "Together these used 25 vCPU-minutes."]}}